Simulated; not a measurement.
{"material": "amorphous Al₀.₈Si₀.₂O₁.₁₆N₀.₂₉ on GaN", "family": "amorphous insulators on GaN and silicon carbide", "design": {"channel": "GaN", "host": "Al", "guest": "Si", "share": 0.2, "nitrogen": 0.2}, "what": "one cell of amorphous Al₀.₈Si₀.₂O₁.₁₆N₀.₂₉", "formula": "Al41N15O59Si10", "method": "Quenched from the melt with the learned potential PET-MAD, which also gave the vibrations, and relaxed with its cell in r²SCAN (our DFT code). The gap with vibrations is from one snapshot, so its difference from the gap at rest is noisy. A gap is at Γ. It passes over one filled level for every 20 anions, and up to as many empty ones that are spread over fewer than ten atoms. The optical permittivity is from r²SCAN in VASP.", "check_against_measurements": {"summary": "Barriers for holes were compared with 18 photoemission values from three groups, mostly of simple oxides on GaN. A change of insulator within one group's values was 0.63 eV off, against 1.03 eV for predicting no change, but among the metal oxides alone it was hardly better than predicting no change. Barriers for electrons failed the same check (1.6 eV off, no better than no change), and oxynitrides, the interface's own dipole and the other properties are unchecked.", "properties": {"barrier for holes": {"bar": "missed, with an error in a change of 0.63 eV, where 0.5 was allowed and predicting no change gives 1.03", "least_change_taken_as_resolved": "0.65 eV"}}, "failed": {"barrier for electrons": "an error in a change of 1.63 eV, against a bar of 0.50 and 1.60 for predicting no change"}}, "known_limit": "Against 12 measured cases on GaN and SiC, ten of this method's conduction edges were within about 0.8 eV, as often high as low. MgO's was about 3 eV too low, and that of an oxide of Al and Ti 1.5 eV too high. So a change in the barrier for electrons between insulators was no better than predicting none.", "caveats": ["By our own rule, a cell is partly crystallised if its cations' strongest Bragg peak is over half a perfect crystal's. Glassy ones have 0.15 to 0.4 of it, and some lie between.", "The hybrid's gaps of these glasses can miss those of real films by about 2 eV either way. Silica's is 9.9 eV against a measured 8.9 (Afanas'ev and Stesmans, 2000), and MgO's barriers on GaN are 2.3 eV for holes and 0.1 for electrons, against a measured 1.2 and 2.8 (Supardan and colleagues, 2019)."], "quench_ps": 14.7, "partly_crystallised": false, "gap_ev": {"r2scan": 4.022, "hse06": 4.97, "dielectric_dependent_pbe0": 6.685, "dielectric_dependent_pbe0_with_vibrations": 6.545}, "cations": {"Al": {"anions_around": 4.341, "median_bond_angstrom": 1.828}, "Si": {"anions_around": 4.0, "median_bond_angstrom": 1.659}}, "largest_force_left_ev_angstrom": 0.028, "structure_from_learned_potential": {"lattice_angstrom": [[11.51, 0.0, 0.0], [0.0, 11.51, 0.0], [0.0, 0.0, 11.51]], "sites_fractional": [["O", 0.1074, 0.0819, 0.1369], ["O", 0.9106, 0.8969, 0.4856], ["O", 0.976, 0.2386, 0.2714], ["O", 0.0767, 0.8732, 0.0531], ["Al", 0.4558, 0.0883, 0.2588], ["Si", 0.8666, 0.1472, 0.9614], ["Al", 0.9637, 0.0994, 0.1986], ["Al", 0.0544, 0.5632, 0.0237], ["O", 0.761, 0.2935, 0.6463], ["O", 0.6912, 0.7002, 0.8714], ["Al", 0.0422, 0.3871, 0.1846], ["Si", 0.6333, 0.3163, 0.7047], ["Si", 0.6264, 0.3891, 0.3506], ["O", 0.9882, 0.4207, 0.0301], ["O", 0.0057, 0.2924, 0.7201], ["O", 0.1281, 0.201, 0.5471], ["O", 0.6717, 0.4833, 0.442], ["Al", 0.8468, 0.4329, 0.9617], ["Al", 0.8636, 0.8439, 0.3465], ["Al", 0.2925, 0.2872, 0.8071], ["O", 0.0107, 0.1324, 0.9339], ["Al", 0.0915, 0.2472, 0.3966], ["Al", 0.4376, 0.3525, 0.2111], ["Al", 0.6234, 0.0843, 0.865], ["N", 0.1788, 0.8452, 0.3058], ["Al", 0.4501, 0.5153, 0.6987], ["Al", 0.0528, 0.8541, 0.2076], ["Al", 0.2175, 0.1781, 0.1892], ["N", 0.5122, 0.8124, 0.1935], ["O", 0.1281, 0.559, 0.7168], ["O", 0.5419, 0.5947, 0.0594], ["N", 0.9719, 0.715, 0.6721], ["O", 0.8963, 0.8298, 0.8905], ["Al", 0.723, 0.2241, 0.5155], ["O", 0.7318, 0.4604, 0.0501], ["Si", 0.4715, 0.2288, 0.4745], ["O", 0.6362, 0.9209, 0.8164], ["O", 0.9523, 0.2866, 0.4829], ["Al", 0.4613, 0.72, 0.0739], ["Si", 0.6079, 0.8161, 0.9082], ["O", 0.3638, 0.2879, 0.9481], ["N", 0.7159, 0.8844, 0.2946], ["O", 0.3735, 0.6388, 0.777], ["Al", 0.1032, 0.6715, 0.6046], ["Al", 0.0735, 0.8114, 0.9039], ["Al", 0.2658, 0.5719, 0.1855], ["Al", 0.4586, 0.7009, 0.5007], ["O", 0.7116, 0.6276, 0.2152], ["Al", 0.2489, 0.3765, 0.016], ["O", 0.3427, 0.2294, 0.5225], ["O", 0.2056, 0.5206, 0.9647], ["O", 0.3525, 0.9799, 0.2738], ["O", 0.1828, 0.137, 0.3356], ["O", 0.9462, 0.746, 0.2543], ["O", 0.59, 0.2132, 0.7883], ["O", 0.2218, 0.7593, 0.5667], ["N", 0.465, 0.7898, 0.9297], ["O", 0.52, 0.0773, 0.9742], ["Al", 0.7082, 0.5734, 0.7636], ["O", 0.8116, 0.9072, 0.6664], ["Al", 0.8735, 0.3391, 0.3497], ["Al", 0.8723, 0.6136, 0.2179], ["Al", 0.1148, 0.0213, 0.9953], ["O", 0.1596, 0.3032, 0.122], ["O", 0.0285, 0.6599, 0.9064], ["O", 0.484, 0.3318, 0.3752], ["O", 0.2225, 0.7438, 0.8824], ["Al", 0.6268, 0.7486, 0.287], ["O", 0.817, 0.7104, 0.441], ["O", 0.0801, 0.6309, 0.4599], ["O", 0.3219, 0.7053, 0.1397], ["N", 0.8492, 0.5397, 0.8394], ["N", 0.7273, 0.2826, 0.3665], ["O", 0.2372, 0.5848, 0.3325], ["Al", 0.6291, 0.9191, 0.1541], ["O", 0.9011, 0.6269, 0.0669], ["N", 0.2631, 0.0019, 0.5281], ["O", 0.588, 0.6956, 0.4207], ["Al", 0.9827, 0.5957, 0.7691], ["Al", 0.2549, 0.0158, 0.8182], ["O", 0.3655, 0.7541, 0.3909], ["O", 0.7317, 0.6557, 0.6347], ["Al", 0.2124, 0.7202, 0.409], ["O", 0.9531, 0.9636, 0.2645], ["O", 0.1187, 0.9518, 0.8515], ["N", 0.2741, 0.1473, 0.7318], ["O", 0.8556, 0.1295, 0.0991], ["Si", 0.639, 0.5256, 0.1292], ["Al", 0.8532, 0.7645, 0.5884], ["Al", 0.2281, 0.9864, 0.3723], ["O", 0.1638, 0.3201, 0.8869], ["Al", 0.0897, 0.5271, 0.3496], ["Al", 0.8481, 0.6869, 0.9323], ["Al", 0.3554, 0.8214, 0.2538], ["Al", 0.3246, 0.8733, 0.5998], ["O", 0.677, 0.858, 0.025], ["O", 0.5984, 0.057, 0.2172], ["N", 0.9329, 0.4761, 0.2848], ["Al", 0.7008, 0.6209, 0.4888], ["Al", 0.3971, 0.1513, 0.0107], ["O", 0.9382, 0.0941, 0.617], ["N", 0.7815, 0.0718, 0.8773], ["Al", 0.8005, 0.9287, 0.8195], ["N", 0.5779, 0.4276, 0.2179], ["N", 0.5975, 0.4565, 0.7375], ["O", 0.5097, 0.1104, 0.4055], ["Si", 0.994, 0.2216, 0.6049], ["O", 0.1125, 0.5442, 0.166], ["Al", 0.2441, 0.5545, 0.8172], ["Si", 0.3535, 0.7703, 0.837], ["O", 0.3307, 0.8927, 0.7593], ["O", 0.4616, 0.8177, 0.5931], ["O", 0.3368, 0.4433, 0.1406], ["Al", 0.0229, 0.2746, 0.8687], ["O", 0.5702, 0.2612, 0.5691], ["O", 0.3308, 0.4285, 0.7568], ["Al", 0.6643, 0.0264, 0.3608], ["Si", 0.2563, 0.1343, 0.5875], ["Si", 0.8484, 0.9991, 0.5615], ["O", 0.8674, 0.2859, 0.9151], ["N", 0.7432, 0.0693, 0.4903], ["O", 0.2701, 0.0631, 0.9686], ["O", 0.1323, 0.3795, 0.3395], ["O", 0.4424, 0.5646, 0.5597], ["N", 0.381, 0.199, 0.1725]]}, "structure_after_r2scan": {"lattice_angstrom": [[11.527, 0.059, -0.154], [0.059, 11.303, -0.02], [-0.154, -0.02, 11.656]], "sites_fractional": [["O", 0.1072, 0.0792, 0.1363], ["O", 0.9143, 0.8964, 0.4865], ["O", 0.9764, 0.2372, 0.2711], ["O", 0.0756, 0.8691, 0.052], ["Al", 0.4561, 0.0857, 0.2603], ["Si", 0.8665, 0.1481, 0.957], ["Al", 0.964, 0.0992, 0.1949], ["Al", 0.0532, 0.5637, 0.025], ["O", 0.7625, 0.2967, 0.6479], ["O", 0.6878, 0.6998, 0.8712], ["Al", 0.0406, 0.3863, 0.1844], ["Si", 0.6337, 0.3173, 0.7016], ["Si", 0.6263, 0.3878, 0.3484], ["O", 0.9855, 0.4215, 0.0335], ["O", 0.0084, 0.2959, 0.7155], ["O", 0.1322, 0.2033, 0.5448], ["O", 0.6691, 0.4819, 0.4425], ["Al", 0.8455, 0.4348, 0.9611], ["Al", 0.8667, 0.8431, 0.3475], ["Al", 0.2893, 0.2896, 0.8104], ["O", 0.0094, 0.1295, 0.9308], ["Al", 0.093, 0.2474, 0.3953], ["Al", 0.4374, 0.3512, 0.2101], ["Al", 0.6205, 0.0857, 0.8635], ["N", 0.1781, 0.8444, 0.3075], ["Al", 0.4459, 0.5147, 0.6997], ["Al", 0.0524, 0.8524, 0.2071], ["Al", 0.2177, 0.1759, 0.1904], ["N", 0.5118, 0.8134, 0.1974], ["O", 0.1282, 0.5563, 0.7204], ["O", 0.5397, 0.5935, 0.0581], ["N", 0.9752, 0.7156, 0.672], ["O", 0.8936, 0.8306, 0.8863], ["Al", 0.7275, 0.229, 0.5156], ["O", 0.7314, 0.4579, 0.0496], ["Si", 0.4731, 0.2297, 0.4729], ["O", 0.6324, 0.92, 0.8172], ["O", 0.9537, 0.2875, 0.4803], ["Al", 0.4598, 0.7213, 0.0768], ["Si", 0.6053, 0.8169, 0.9112], ["O", 0.3613, 0.2895, 0.9514], ["N", 0.7181, 0.8853, 0.296], ["O", 0.3765, 0.6397, 0.7783], ["Al", 0.1044, 0.6678, 0.6056], ["Al", 0.0707, 0.8096, 0.902], ["Al", 0.2635, 0.5731, 0.1886], ["Al", 0.4607, 0.6989, 0.5036], ["O", 0.7106, 0.6259, 0.2151], ["Al", 0.2452, 0.3753, 0.0183], ["O", 0.3478, 0.2302, 0.5254], ["O", 0.203, 0.5208, 0.9678], ["O", 0.3516, 0.9795, 0.2769], ["O", 0.1848, 0.1371, 0.3352], ["O", 0.9465, 0.7439, 0.2554], ["O", 0.588, 0.2121, 0.7805], ["O", 0.2229, 0.7565, 0.5688], ["N", 0.4627, 0.7936, 0.9345], ["O", 0.5202, 0.0812, 0.9713], ["Al", 0.7067, 0.5747, 0.7613], ["O", 0.8112, 0.9089, 0.6635], ["Al", 0.8738, 0.3386, 0.3463], ["Al", 0.8709, 0.613, 0.2126], ["Al", 0.1152, 0.0192, 0.9957], ["O", 0.1585, 0.3028, 0.1233], ["O", 0.027, 0.6581, 0.9066], ["O", 0.4838, 0.3313, 0.3715], ["O", 0.2233, 0.7367, 0.8791], ["Al", 0.6281, 0.7487, 0.2912], ["O", 0.818, 0.709, 0.4424], ["O", 0.0811, 0.629, 0.461], ["O", 0.3219, 0.7063, 0.1426], ["N", 0.8487, 0.5405, 0.8379], ["N", 0.7289, 0.2806, 0.3649], ["O", 0.2372, 0.5856, 0.3333], ["Al", 0.6299, 0.9187, 0.1568], ["O", 0.8981, 0.6303, 0.0642], ["N", 0.2669, 0.0012, 0.5287], ["O", 0.588, 0.6976, 0.4232], ["Al", 0.9827, 0.5944, 0.7685], ["Al", 0.2517, 0.0169, 0.8189], ["O", 0.3661, 0.7561, 0.3955], ["O", 0.734, 0.6562, 0.6339], ["Al", 0.2131, 0.7202, 0.4124], ["O", 0.9525, 0.9638, 0.2629], ["O", 0.1186, 0.9494, 0.8528], ["N", 0.2732, 0.1486, 0.7324], ["O", 0.858, 0.1344, 0.0933], ["Si", 0.6384, 0.5231, 0.1279], ["Al", 0.8553, 0.7644, 0.5878], ["Al", 0.2301, 0.9854, 0.3743], ["O", 0.1604, 0.3176, 0.8887], ["Al", 0.0888, 0.5294, 0.3469], ["Al", 0.8463, 0.6879, 0.9296], ["Al", 0.3553, 0.8198, 0.2574], ["Al", 0.3264, 0.8709, 0.6031], ["O", 0.6744, 0.858, 0.0283], ["O", 0.5981, 0.0598, 0.2179], ["N", 0.932, 0.4755, 0.2815], ["Al", 0.7032, 0.6205, 0.4894], ["Al", 0.3965, 0.1508, 0.0122], ["O", 0.9459, 0.0935, 0.6164], ["N", 0.7786, 0.073, 0.8745], ["Al", 0.7957, 0.9289, 0.8143], ["N", 0.5783, 0.4248, 0.2158], ["N", 0.5963, 0.4583, 0.736], ["O", 0.5121, 0.1085, 0.4058], ["Si", 0.9996, 0.2233, 0.6012], ["O", 0.1105, 0.5482, 0.1672], ["Al", 0.2436, 0.5616, 0.8239], ["Si", 0.3539, 0.7705, 0.8386], ["O", 0.3281, 0.8927, 0.7607], ["O", 0.4632, 0.8131, 0.6008], ["O", 0.3344, 0.4434, 0.1432], ["Al", 0.021, 0.2719, 0.8619], ["O", 0.5742, 0.2649, 0.5647], ["O", 0.3292, 0.4303, 0.7613], ["Al", 0.6686, 0.0313, 0.3596], ["Si", 0.2609, 0.1353, 0.5887], ["Si", 0.8521, 0.0003, 0.5612], ["O", 0.8683, 0.2881, 0.9084], ["N", 0.747, 0.072, 0.4899], ["O", 0.2694, 0.0618, 0.969], ["O", 0.1331, 0.3798, 0.3376], ["O", 0.4383, 0.5614, 0.5608], ["N", 0.3801, 0.1969, 0.1719]]}, "run_times": ["r²SCAN and HSE06 on the channel's crystal in our DFT code (4 atoms): 11 s on 16 vCPUs (Intel Xeon).", "melt, quench and vibrations of the glass with PET-MAD, 6 runs (125 atoms): 2,082 to 2,630 s each on 4 vCPUs (AMD EPYC).", "r²SCAN relaxation of the glass in our DFT code, 6 runs (125 atoms): 127 to 784 s each on 16 vCPUs (Intel Xeon).", "levels of the glass in our DFT code, once with HSE06 and twice with dielectric-dependent PBE0, 6 runs (125 atoms): 215 to 430 s each on 16 vCPUs (Intel Xeon).", "melt and quench of the insulator on the channel with PET-MAD, 10 runs (311 atoms): 1,290 to 1,848 s each on 16 vCPUs (AMD EPYC).", "r²SCAN relaxation of the stack in our DFT code, 10 runs (401 atoms): 410 to 2,162 s each on 16 vCPUs (AMD EPYC, Intel Xeon)."]}